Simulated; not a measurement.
{"formula": "Au2SCl2", "space_group": "P-1", "property": "effective masses", "method": {"name": "r²SCAN+rVV10 without spin–orbit coupling or phonons, as the bare bands' conductivity masses, averaged over each edge's carriers at 300 K", "program": "The DFT code and BoltzTraP2 26.3.1"}, "notes": ["A carrier's mass is the harmonic mean over directions.", "The distance to the next band is the least at one k-point, among the states within 0.1 eV of the edge.", "Spin–orbit coupling on its heavy atoms can change the masses markedly.", "Coordinates of k are in the reciprocal axes of the conventional cell."], "caution": "Some of these results are doubtful; see the notes after them.", "values": {"electron_mass_mₑ": 0.65, "electron_masses_by_direction_mₑ": {"at 18° from [1−11]": 0.32, "at 2° from [1−1−1]": 1.1, "at 31° from [110]": 1.5}, "electron_mass_within_layers_mₑ": 0.64, "electron_density_of_states_mass_mₑ": 1.2, "effective_density_of_conduction_states_at_300_K_per_cm3": 3.4e+19, "conduction_bottom_at": "near k = (−0.25, 0.32, 0.35)", "distance_to_the_next_conduction_band_eV": 0.36, "hole_mass_mₑ": 0.68, "hole_masses_by_direction_mₑ": {"at 34° from [1−11]": 0.35, "at 4° from [110]": 0.77, "at 19° from the normal to the ab plane": 3.6}, "hole_mass_within_layers_mₑ": 0.52, "hole_density_of_states_mass_mₑ": 1.1, "effective_density_of_valence_states_at_300_K_per_cm3": 2.7e+19, "valence_top_at": "zone-boundary point k = (0, 0, 0.5)", "distance_to_the_next_valence_band_eV": 0.02}, "structure": {"cell": {"a": 3.554, "b": 7.143, "c": 9.097, "alpha": 83.76, "beta": 78.68, "gamma": 79.69}, "sites": [["Au", "2i", 0.0806, 0.3658, 0.3312], ["Au", "2i", 0.2347, 0.7427, 0.9946], ["S", "2i", 0.4037, 0.5061, 0.8274], ["Cl", "2i", 0.0622, 0.9616, 0.1816], ["Cl", "2i", 0.4242, 0.7637, 0.5023]], "relaxed_in": "r²SCAN+rVV10", "starting_structure": "a calculated one from the Alexandria database"}, "ground_state": {"method": "r²SCAN+rVV10", "program": "dft", "energy_above_hull_meV_per_atom": 0, "magnetic_order": "none"}, "notes_on_the_results": {"notes": ["The gap of these bands, 0.24 eV, is well under HSE06's with spin–orbit coupling, 0.52, so their edges may be other states than the real ones, or have other shapes.", "The remaining notes are on the crystal's structure and ground state.", "In r²SCAN+rVV10, a gap as narrow as this crystal's is often half the real one, or less."], "on_the_method": {"known_error": "These bands' gap is far from HSE06's, which our tests don't cover, and a light band's mass can then be off by a factor of two or more."}}, "run_times": {"this_property": ["r²SCAN+rVV10 single point with band energies, 6 runs (10 atoms, 108 k-points): from 7 s (bands at 266 k-points) to 25 s (bands at 298 k-points) on 16 vCPUs, summing to 82 s.", "BoltzTraP2, band interpolation and Boltzmann transport (10 atoms, 4 bands, 646 irreducible k-points): 8 s on 4 vCPUs (Intel Xeon).", "Together these used 22 vCPU-minutes."]}}